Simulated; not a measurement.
{"formula": "Rb3WO3F3", "space_group": "R3", "property": "band gap", "method": {"name": "HSE06, without phonons or spin–orbit coupling, but for the values that name the coupling", "program": "dft"}, "notes": ["The change that spin–orbit coupling makes to the gap is from HSE06 made self-consistent with it.", "Coordinates of k are in the reciprocal axes of the conventional cell."], "structure": {"cell": {"a": 6.483, "c": 15.691}, "sites": [["Rb", "3a", 0, 0, 0], ["Rb", "3a", 0, 0, 0.2422], ["Rb", "3a", 0, 0, 0.5022], ["W", "3a", 0, 0, 0.7527], ["O", "9b", 0.0588, 0.4666, 0.4693], ["F", "9b", 0.1397, 0.7283, 0.3265]], "relaxed_in": "r²SCAN", "starting_structure": "a calculated one from the Open Quantum Materials Database"}, "values": {"band_gap_eV": 6.16, "gap_type": "direct", "valence_top_at": "zone-boundary point k = (0, 0, 1.5)", "conduction_bottom_at": "zone-boundary point k = (0, 0, 1.5)", "least_direct_gap_eV": 6.16, "band_gap_with_spin_orbit_eV": 6.09, "least_direct_gap_with_spin_orbit_eV": 6.09}, "ground_state": {"method": "r²SCAN", "program": "dft", "energy_above_hull_meV_per_atom": 0, "band_gap_eV": 5.02, "band_gap_with_spin_orbit_eV": 4.93, "magnetic_order": "none"}, "notes_on_the_results": {"notes": ["The valence bands are as high at Γ, to within 0.01 eV."], "on_the_method": {"known_error": "In our tests on 35 oxides of early transition metals to which it gave over 4 eV, HSE06's gap was always wider than the measured one, mostly an edge of absorption, by 1.0 eV on average."}}, "run_times": {"this_property": ["HSE06 single point with band energies, 2 runs (10 atoms, 3×3×3 k-mesh): 20 s (bands at 3 k-points) and 24 s (bands at 1 k-point) on 16 vCPUs (Intel Xeon).", "HSE06+SOC single point with band energies (10 atoms, 3×3×3 k-mesh, bands at 1 k-point): 77 s on 16 vCPUs (Intel Xeon).", "Together these used 32 vCPU-minutes."]}}